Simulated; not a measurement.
{"formula": "Rb2TbSbTe4", "space_group": "P2/m", "property": "refractive index and optical absorption", "method": {"name": "r²SCAN+rVV10 by independent particles, moved to HSE06's gap, without excitons, local fields, phonons or spin–orbit coupling", "program": "our DFT code", "known_error": "We have no test with 4f electrons held in the core, and in our tests on 54 other crystals with direct gaps over 1.2 eV, it missed the refractive index measured below the gap by 3% on average."}, "notes": ["If p, d or f levels of Sb and Te form a band edge, spin–orbit coupling mixes them, which can shrink the spread between polarisations. The 4f electrons of Tb are held in the core, so every transition from or to them is missing, and the real crystal can absorb light below these onsets.", "Spin–orbit coupling, which is left out, may lower the onsets.", "The onsets share the error of HSE06's gap. In our tests on six semiconductors with 4f electrons in the core, HSE06's gap was narrower than the measured one, mostly an edge of absorption, by 0.35 eV on average and by up to 0.6.", "Coordinates of k are in the reciprocal axes of the conventional cell.", "The remaining notes are on the crystal's structure and ground state.", "Tb is calculated as trivalent, with its 4f electrons held in the core, so their moment and levels are left out. Its PAW file is pslibrary's, regenerated with an added f projector that was set by agreement with VASP.", "The ground state leaves out spin–orbit coupling, which may narrow its gap.", "The gap in r²SCAN+rVV10 is typically 20 to 30% too narrow, by our tests."], "caution": "Some of these results are doubtful; see the notes after them.", "structure": {"cell": {"a": 7.835, "b": 4.482, "c": 8.802, "beta": 106.93}, "sites": [["Rb", "1a", 0, 0, 0], ["Rb", "1e", 0.5, 0.5, 0], ["Tb", "1f", 0, 0.5, 0.5], ["Sb", "1g", 0.5, 0, 0.5], ["Te", "2m", 0.2349, 0, 0.7007], ["Te", "2n", 0.2671, 0.5, 0.3001]], "relaxed_in": "r²SCAN+rVV10", "starting_structure": "a calculated one from the Alexandria database"}, "values": {"refractive_index_at_long_wavelengths": 2.97, "electronic_permittivity": 8.83, "refractive_index_at_589_nm": 3.96, "refractive_index_at_589_nm_by_polarisation": {"nearly perpendicular to the ab plane": 3.15, "at 3° from a": 4.27, "along b": 4.35}, "birefringence_at_long_wavelengths": 0.384, "birefringence_at_589_nm": 1.199, "abbe_number": null, "onset_of_direct_absorption_at_1_per_μm_eV": 1.93, "onset_above_band_gap_eV": 0.19, "onset_of_direct_absorption_at_10_per_μm_eV": 2.24, "direct_absorption_at_589_nm_per_μm": 2.1, "efficiency_of_an_ideal_solar_cell_0.5_μm_thick_by_direct_absorption_percent": 22.0}, "ground_state": {"method": "r²SCAN+rVV10", "program": "our DFT code", "energy_above_hull_meV_per_atom": 3, "magnetic_order_without_4f_moments": "none"}, "notes_on_the_results": {"notes": ["Every transition is moved up by 0.27 eV, which makes the least direct gap 1.80 eV, as in HSE06. The band gap in HSE06 is 1.74 eV, and without phonons nothing is absorbed between the two.", "The transition across r²SCAN+rVV10's least direct gap, at the zone-boundary point k = (0.5, 0, 0), is allowed: its Kane energy 2|p|²/m is 1.88 eV, as a mean over polarisations.", "Some polarisation reaches 1 per μm at 1.82 eV, and at 2.29 eV all of them do, a spread of 0.47 eV. The first polarisation lies nearly perpendicular to the bc plane and the last nearly perpendicular to the ab plane, 85° apart.", "Up to 9 eV, the mean ε₂, smoothed by 0.1 eV, has a peak of 14 at 3.4 eV.", "Light of 589 nm lies above the direct gap, so the index there is the real part of a complex one, which we haven't tested and which can change fast with the wavelength. The mean index rises by 0.7436 from 656 to 486 nm, for an Abbe number of 4.0, which doesn't count, since the crystal absorbs at or near those wavelengths.", "Sunlight (AM1.5G) offers 21.5 mA/cm² above the band gap of 1.74 eV, of which a film 500 nm thick on a mirror, with no reflection at its front, absorbs 16.7 by direct transitions. With only the radiative loss of a perfect absorber with that gap, a film's efficiency would be 22.0%."]}, "run_times": {"this_property": ["Our DFT code, HSE06 single point with band energies (8 atoms, 50 k-points, bands at 8 k-points): 3.4 min on 16 vCPUs (Intel Xeon).", "Our DFT code, r²SCAN+rVV10 single point with independent-particle optics (8 atoms, 60 k-points, 30-point k-mesh for the optics, 110 bands, k·p interpolation between the k-points): 72 s on 4 vCPUs (Intel Xeon).", "Our DFT code, r²SCAN+rVV10 single point with independent-particle optics (8 atoms, 60 k-points, 1 k-point for the optics, 23 empty bands): 37 s on 4 vCPUs (Intel Xeon).", "Together these used 61 vCPU-minutes."]}}